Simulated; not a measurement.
{"formula": "AlCr5S8", "space_group": "F-43m", "property": "effective masses", "method": {"name": "r²SCAN without spin–orbit coupling or phonons, as the bare bands' conductivity masses, averaged over each edge's carriers at 300 K", "program": "The DFT code and BoltzTraP2 26.3.1", "known_error": "We have no test on magnets or on bands as narrow as its holes', whose masses depend strongly on the functional, and whose real carriers often hop as small polarons."}, "notes": ["The distance to the next band is the least at one k-point, among the states within 0.1 eV of the edge.", "A density-of-states mass is that of one band with both spins which would hold as many carriers.", "The moments are held in their order, which a real crystal may have lost at 300 K. Another order, even of nearly the same energy, can halve or double a heavy mass.", "Coordinates of k are in the reciprocal axes of the conventional cell.", "The remaining notes are on the crystal's structure and ground state.", "r²SCAN can choose the wrong magnetic order, or give one to a crystal that really has none."], "caution": "Some of these results are doubtful; see the notes after them.", "values": {"electron_mass_mₑ": 0.61, "electron_density_of_states_mass_mₑ": 0.37, "effective_density_of_conduction_states_at_300_K_per_cm3": 5.7e+18, "conduction_bottom_at": "Γ", "distance_to_the_next_conduction_band_of_its_spin_eV": 0.31, "distance_to_the_conduction_bottom_of_the_other_spin_eV": 0.14, "hole_mass_mₑ": 6.4, "hole_density_of_states_mass_mₑ": 16, "effective_density_of_valence_states_at_300_K_per_cm3": 1.6e+21, "valence_top_at": "near k = (0.67, 0.5, 0.33)", "distance_to_the_next_valence_band_of_its_spin_eV": 0.0, "distance_to_the_valence_top_of_the_other_spin_eV": 1.48}, "structure": {"cell": {"a": 10.056}, "sites": [["Al", "4a", 0, 0, 0], ["Cr", "4c", 0.25, 0.25, 0.25], ["Cr", "16e", 0.6222, 0.6222, 0.6222], ["S", "16e", 0.3853, 0.3853, 0.3853], ["S", "16e", 0.8683, 0.8683, 0.8683]], "relaxed_in": "r²SCAN", "starting_structure": "a calculated one from the Open Quantum Materials Database"}, "ground_state": {"method": "r²SCAN", "program": "dft", "energy_above_hull_meV_per_atom": 0, "magnetic_order": "ferromagnetic"}, "notes_on_the_results": {"notes": ["HSE06 puts the valence top at Γ, so the holes' masses may differ from these.", "The gap of these bands, 0.57 eV, is well under HSE06's, 1.13, but HSE06 can overstate the gaps of such compounds, so either may be the nearer.", "The real crystal may be a metal, without these band edges.", "The remaining notes are on the crystal's structure and ground state.", "Without a U, the gap in r²SCAN of a compound with moments on an open d shell can be several times too narrow."]}, "run_times": {"this_property": ["r²SCAN single point with band energies, 5 runs (14 atoms, 6×6×6 k-mesh, spin-polarised): from 12 s (bands at 16 k-points) to 57 s (bands at 320 k-points) on 16 vCPUs (AMD EPYC), summing to 3.0 min.", "r²SCAN single point with band energies (14 atoms, 6×6×6 k-mesh, bands at 1 k-point, spin-polarised): 12 s on 4 vCPUs (AMD EPYC).", "BoltzTraP2, band interpolation and Boltzmann transport (14 atoms, 10 bands, 300 irreducible k-points): 6 s on 4 vCPUs (Intel Xeon).", "Together these used 49 vCPU-minutes."]}}